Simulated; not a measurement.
{"formula": "Ti3NiPd3As4", "space_group": "Pm", "property": "plasma frequency and Fermi velocity", "method": {"name": "r²SCAN", "program": "The DFT code and BoltzTraP2 26.3.1", "known_error": "In our tests on 28 metals, its plasma frequencies missed the measured ones by 13% in the median and were mostly too high, most of all in the magnets Fe and FeSn, at 1.7 and 2.6 times the measured."}, "notes": ["BoltzTraP2 interpolated the bands from 850 irreducible k-points. The sums over the Fermi surface are at 300 K, without spin–orbit coupling. The plasma frequency is Drude's, unscreened. All electrons are taken to have one mean free path λ, which isn't calculated. Correlations that make electrons heavier are left out."], "caution": "Some of these results are doubtful; see the notes after them.", "values": {"plasma_frequency_eV": 1.08, "rms_fermi_velocity_1e5_m_per_s": 2.12, "resistivity_times_mean_free_path_1e-16_ohm_m2": 93.9, "lowest_plasma_frequency_eV": 0.89, "highest_plasma_frequency_eV": 1.24, "resistivity_times_mean_free_path_along_best_axis_1e-16_ohm_m2": 77.0, "resistivity_times_mean_free_path_along_worst_axis_1e-16_ohm_m2": 141}, "structure": {"cell": {"a": 6.306, "b": 3.757, "c": 7.504, "beta": 92.21}, "sites": [["Ti", "1a", 0, 0, 0], ["Ti", "1a", 0.495, 0, 0.1206], ["Ti", "1b", 0.5765, 0.5, 0.4926], ["Ni", "1b", 0.1862, 0.5, 0.2469], ["Pd", "1a", 0.3909, 0, 0.7387], ["Pd", "1a", 0.9001, 0, 0.379], ["Pd", "1b", 0.6745, 0.5, 0.8683], ["As", "1a", 0.2987, 0, 0.415], ["As", "1a", 0.8186, 0, 0.6917], ["As", "1b", 0.2668, 0.5, 0.9416], ["As", "1b", 0.7886, 0.5, 0.1854]], "relaxed_in": "r²SCAN", "starting_structure": "a calculated one from the Open Quantum Materials Database"}, "ground_state": {"method": "r²SCAN", "program": "dft", "energy_above_hull_meV_per_atom": 12, "magnetic_order": "none"}, "notes_on_the_results": {"notes": ["The plasma frequency is 1.24 eV at 23° from the normal to the bc plane, 1.08 along b and 0.89 at 16° from [10−1], with a root mean square of 1.08. On their own k-mesh, these sums have 0.16 states per eV and atom at the Fermi level.", "The resistivity times λ is 77.0 × 10⁻¹⁶ Ω m² at 21° from the normal to the bc plane, 84.3 along b and 141 at 18° from [10−1], with a harmonic mean of 93.9.", "In this method it has few carriers, whose number rests on a slight overlap of the bands, so these figures are only rough."]}, "run_times": {"this_property": ["r²SCAN single point with band energies, 5 runs (11 atoms, 240 k-points): from 19 s (bands at 124 k-points) to 46 s (bands at 850 k-points) on 16 vCPUs (AMD EPYC), summing to 2.9 min.", "BoltzTraP2, band interpolation and Boltzmann transport, 3 runs (11 atoms, 6 bands): from 3 s (320 irreducible k-points) to 4 s (850 irreducible k-points) on 4 vCPUs (Intel Xeon), summing to 11 s.", "Together these used 47 vCPU-minutes."]}}